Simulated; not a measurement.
{"formula": "NbGa3", "space_group": "I4/mmm", "property": "relaxed structure and formation energy", "method": {"name": "r²SCAN", "program": "dft", "known_error": "On alloys and other crystals with few anions or none in our tests, it missed measured formation enthalpies by 0.05 eV per atom and volumes by 1.5% on average."}, "notes": ["A learned potential took the relaxation's first steps, and DFT finished it. No distortion of lower symmetry was looked for, except any that an order of spins or orbitals brings, so the crystal may be unstable against one.", "The hull is built from a list of measured and predicted phases of these elements, in the same method. Most of those were relaxed by a learned potential and then loosely by DFT, which in a few left the potential's cell as it was.", "In our tests the cohesive energies of 22 transition metals missed by 0.4 eV per atom on average, and a compound carries its elements' errors in proportion.", "The states at the Fermi level are averaged over about 0.1 eV.", "A label such as Ga1 counts that element's sites, in the structure's order.", "The formation energy is relative to bcc Nb and α-Ga.", "Our list of phases has no other structure of this formula, so none was compared."], "structure": {"cell": {"a": 3.791, "c": 8.721}, "sites": [["Nb", "2a", 0, 0, 0], ["Ga", "2b", 0, 0, 0.5], ["Ga", "4d", 0, 0.5, 0.25]], "relaxed_in": "r²SCAN", "before_relaxation": {"source": "a measured one from the Crystallography Open Database", "space_group": "I4/mmm", "cell": {"a": 3.793, "c": 8.705}, "sites": [["Nb", "2a", 0, 0, 0], ["Ga", "2b", 0, 0, 0.5], ["Ga", "4d", 0, 0.5, 0.25]]}}, "values": {"formation_energy_eV_per_atom": -0.348, "energy_above_hull_meV_per_atom": 0, "cohesive_energy_eV_per_atom": 4.08, "band_gap_eV": 0.0, "states_at_fermi_level_per_eV_per_atom": 0.15, "unenhanced_sommerfeld_coefficient_mJ_per_K2_per_mol_of_atoms": 0.35, "density_g_per_cm3": 8.0, "volume_Å3_per_atom": 15.67, "magnetic_order": "none", "dimensions_of_bonding": 3, "is_polar": false, "nearest_neighbours_Å": {"Ga–Ga": 2.68, "Nb–Ga": 2.68}, "neighbours": {"Nb": "12 Ga (4 at 2.68 and 8 at 2.89 Å) [cuboctahedron]", "Ga1": "4 Nb at 2.68 Å and 8 Ga at 2.89 Å [cuboctahedron]", "Ga2": "8 Ga (4 at 2.68 and 4 at 2.89 Å) and 4 Nb at 2.89 Å [cuboctahedron]"}, "shortest_distances_of_other_pairs_Å": {"Nb–Nb": 3.79}, "lowest_mixture_of_other_formulas": [{"formula": "Nb5Ga13", "space_group": "Cmmm", "share_of_atoms": 0.9, "formation_energy_eV_per_atom": -0.363, "structure_is_from": "the Materials Project"}, {"formula": "Ga", "share_of_atoms": 0.1}], "energy_above_that_mixture_meV_per_atom": -21}, "measured": ["Measured at 293 K: a = 3.793 Å and c = 8.705 Å (Baldauf et al., Zeitschrift für Kristallographie - New Crystal Structures, 2023; COD 8107412). The relaxed volume is 0.1% larger.", "Measured: volume 15.65 Å³/atom (293 K, diffraction).", "Measured: volume 15.69 Å³/atom (diffraction)."], "notes_on_the_results": {"notes": ["The relaxed crystal is itself among the listed phases, one from the Materials Project, and the Materials Project or the COD lists a sample in its space group.", "No moments survive from a start with parallel spins.", "It has no gap, as the valence and conduction bands overlap, by at least 0.52 eV."]}, "run_times": {"relaxation_and_ground_state": ["r²SCAN single point, 3 runs (4 atoms): from 2 s (512 k-points, light settings) to 8 s (147 k-points, spin-polarised) on 4 vCPUs, summing to 15 s.", "r²SCAN relaxation (4 atoms, 600 k-points, 4 steps): 13 s on 4 vCPUs (AMD EPYC).", "r²SCAN relaxation (4 atoms, 3,888 k-points, 4 steps): 9 s on 16 vCPUs (AMD EPYC).", "r²SCAN single point with band energies, 3 runs (4 atoms, 864 k-points): from 5 s (bands at 11 k-points) to 11 s (bands at 301 k-points) on 4 vCPUs, summing to 23 s.", "r²SCAN single point with band energies (4 atoms, 864 k-points, bands at 970 k-points): 4 s on 16 vCPUs (AMD EPYC).", "Together these used 6.9 vCPU-minutes."]}}